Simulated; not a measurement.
{"formula": "LaRu2SbN", "space_group": "Cmcm", "property": "Mössbauer parameters", "of": {"nucleus": "99Ru"}, "method": {"name": "r²SCAN", "program": "dft", "known_error": "In our tests its isomer shifts missed 11 measured ones by 0.06 mm/s on average, of a range of 1.9."}, "notes": ["The parameters are for atoms at rest. Velocities are for the γ ray of 89.4 keV. The coupling is eQVzz, for the excited level's tabulated quadrupole moment Q of +231 mb (Stone, IAEA, INDC(NDS)-0833, 2021).", "The isomer shift is against Ru metal, from the density at the nucleus by a straight line that is fitted to the measured shifts of 11 sites. Four of those are complex ions, which we calculated in salts of our own choice. We haven't compared this nucleus's calculated couplings with measured ones.", "Spin–orbit coupling is left out, which can move the gradients at and beside Sb. In our tests it moved some heavy elements' by next to nothing, and Bi's in Bi₂Se₃ by over half."], "values": {"sites": {"Ru": {"isomer_shift_mm_per_s": -0.43, "quadrupole_coupling_mm_per_s": 0.3, "Vzz_1e21_V_per_m2": 3.88, "asymmetry": 0.37, "Vzz_axis": "at 17° to its shortest bond (to N)"}}}, "structure": {"cell": {"a": 4.088, "b": 11.828, "c": 7.456}, "sites": [["La", "4c", 0, 0.452, 0.25], ["Ru", "8f", 0, 0.1525, 0.0503], ["Sb", "4c", 0, 0.7284, 0.25], ["N", "4a", 0, 0, 0]], "relaxed_in": "r²SCAN", "starting_structure": "a calculated one from the Alexandria database"}, "ground_state": {"method": "r²SCAN", "program": "dft", "energy_above_hull_meV_per_atom": 64, "magnetic_order": "none"}, "notes_on_the_results": {"notes": ["By Löwdin's projections, Ru's d orbitals hold 7.34 electrons, and dxy + dx²−y² − (dxz + dyz)/2 − dz² is +0.51, with z along the axis of Vzz. These counts move charge from anions to cations, so they compare only between sites with like neighbours, and to about 0.03 electron. A positive imbalance makes Vzz more positive, but uneven p orbitals, which aren't counted, often outweigh it."]}, "run_times": {"this_property": ["r²SCAN single point with electric field gradients, 2 runs (10 atoms): 26 s (1,120 k-points) and 30 s (2,240 k-points) on 16 vCPUs (AMD EPYC).", "r²SCAN single point (10 atoms, 540 k-points): 42 s on 4 vCPUs (AMD EPYC).", "Together these used 18 vCPU-minutes."]}}